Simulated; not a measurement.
{"material": "NiAl(110) on PdCoO₂(01−12) (delafossite structure)", "family": "metal films on ceramics with which they would react", "design": {"metal": "NiAl(110)", "substrate": "PdCoO2(01-12)"}, "interface": "NiAl(110) on PdCoO₂(01−12) (delafossite structure)", "metal_structure": "caesium chloride", "model": "A clean film on a clean face, at 0 K. It is strained to a common cell with at least six of its atoms to a layer, and never to a smaller one or a multiple of that, even where the two lattices match, so it usually meets the face at many different sites. The work of adhesion is the work to part them, or twice the metal's surface energy if that is less. The contact angle follows from it by the Young–Dupré equation.", "method": "r²SCAN+rVV10 with PAW at 450 eV, in the DFT code. The learned potential PET-MAD searched for the face's reconstruction and the film's placing, and DFT relaxed the lowest that it found, with the ceramic's lower half held and the film's outer layers rigid. There is no dipole correction. Each material's crystal and surface energy, and an insulator's band edges, were calculated once beforehand, and aren't among this design's timed runs.", "check_against_measurements": {"summary": "This method failed its check. On 45 pairs that would react, changes in the work of adhesion were 1.3 J/m² from those of liquid drops, mostly read at second hand, where 0.45 was allowed and predicting none gives 0.94. Under half of the large changes had the right sign. The drops' works were divided by 0.78, for temperature. A real drop lies on the products of its reaction, while this film lies on the unreacted crystal. The angle was not scored, and the height and any barrier are unchecked.", "properties": {}}, "known_limit": "There is no Hubbard U, and no spin unless the metal is a magnet, so the oxide's metal ions at the cut face may be poorly described.", "warnings": ["The film is perfectly ordered, and none of its elements is let gather at a face. Its contact angle is only formal."], "work_of_adhesion_J_per_m2": 2.31, "work_to_part_J_per_m2": 2.31, "work_to_part_before_sides_relax_J_per_m2": 2.93, "work_to_part_by_PET_MAD_J_per_m2": 1.91, "given_back_as_sides_relax_J_per_m2": {"film": 0.13, "ceramic": 0.48}, "contact_angle_degrees": 81, "metal_surface_energy_J_per_m2": 2.0, "ceramic_surface_energy_mean_of_both_faces_J_per_m2": 1.72, "first_layer_above_highest_ceramic_atom_angstrom": 1.56, "first_layer_to_nearest_ceramic_atom": {"Al–O": {"least_angstrom": 1.87, "mean_angstrom": 2.35, "film_atoms": 6, "film_atoms_near_the_least": 3, "near_means_within_angstrom": 0.35}, "Al–Co": {"least_angstrom": 2.47, "mean_angstrom": 2.83, "film_atoms": 6, "film_atoms_near_the_least": 4, "near_means_within_angstrom": 0.35}, "Al–Pd": {"least_angstrom": 2.42, "mean_angstrom": 2.91, "film_atoms": 6, "film_atoms_near_the_least": 3, "near_means_within_angstrom": 0.35}, "Ni–O": {"least_angstrom": 2.07, "mean_angstrom": 2.55, "film_atoms": 6, "film_atoms_near_the_least": 3, "near_means_within_angstrom": 0.35}, "Ni–Co": {"least_angstrom": 2.5, "mean_angstrom": 3.01, "film_atoms": 6, "film_atoms_near_the_least": 3, "near_means_within_angstrom": 0.35}, "Ni–Pd": {"least_angstrom": 2.53, "mean_angstrom": 3.07, "film_atoms": 6, "film_atoms_near_the_least": 3, "near_means_within_angstrom": 0.35}}, "in_the_top_angstrom_of_a_cell_of_the_bare_face": "2 O, 1 Co and 1 Pd", "area_angstrom2": 69.0, "film_principal_strains": [0.0506, -0.0526], "angle_as_laid_between_film_shortest_in_plane_bond_and_face_shortest_repeat_degrees": 12.3, "k_mesh": [3, 3, 1], "crystals": ["PdCoO₂ is indexed in R-3m, with a = 2.814 Å, c = 17.721 Å, as DFT relaxed it. It started from the Materials Project's entry mp-18919, which PET-MAD relaxed first.", "NiAl is indexed in Pm-3m, with a = 2.857 Å, as DFT relaxed it. It started from the Crystallography Open Database's entry 9008802, which PET-MAD relaxed first."], "structure_relaxed_by_PET_MAD": {"cell_angstrom": [[5.627, 6.126, 0.0], [-5.627, 6.126, 0.0], [0.0, 0.0, 26.973]], "elements": ["O", "O", "O", "O", "Co", "Co", "Co", "Co", "Pd", "Pd", "Pd", "Pd", "O", "O", "O", "O", "O", "O", "O", "O", "Co", "Co", "Co", "Co", "Pd", "Pd", "Pd", "Pd", "O", "O", "O", "O", "O", "O", "O", "O", "Co", "Co", "Co", "Co", "Pd", "Pd", "Pd", "Pd", "O", "O", "O", "O", "O", "O", "O", "O", "Co", "Co", "Co", "Co", "Pd", "Pd", "Pd", "Pd", "O", "O", "O", "O", "Al", "Al", "Al", "Al", "Al", "Al", "Ni", "Ni", "Ni", "Ni", "Ni", "Ni", "Al", "Al", "Al", "Al", "Al", "Al", "Ni", "Ni", "Ni", "Ni", "Ni", "Ni", "Al", "Al", "Al", "Al", "Al", "Al", "Ni", "Ni", "Ni", "Ni", "Ni", "Ni", "Al", "Al", "Al", "Al", "Al", "Al", "Ni", "Ni", "Ni", "Ni", "Ni", "Ni"], "positions_angstrom": [[2.814, 3.186, 5.5], [-0.0, 3.186, 5.5], [-0.0, 9.313, 5.5], [-2.814, 3.186, 5.5], [-1.407, 10.366, 6.032], [1.406, 4.24, 6.032], [1.406, 10.366, 6.032], [-1.407, 4.24, 6.032], [-2.814, 7.431, 6.061], [-0.001, 1.305, 6.061], [-0.001, 7.431, 6.061], [2.813, 7.431, 6.061], [2.813, 5.458, 6.496], [-0.0, 5.458, 6.496], [-0.0, 11.585, 6.496], [-2.814, 5.458, 6.496], [-1.407, 9.984, 7.834], [1.407, 3.857, 7.834], [1.407, 9.984, 7.834], [-1.407, 3.857, 7.834], [2.814, 5.002, 8.335], [-0.0, 5.002, 8.335], [-0.0, 11.128, 8.335], [-2.814, 5.002, 8.335], [-1.407, 8.062, 8.358], [1.406, 1.936, 8.358], [1.406, 8.062, 8.358], [-1.407, 1.936, 8.358], [-1.407, 6.143, 8.875], [-4.221, 6.143, 8.875], [1.407, 6.143, 8.875], [4.22, 6.143, 8.875], [2.81, 4.518, 10.174], [-0.001, 4.518, 10.169], [0.0, 10.646, 10.172], [-2.813, 4.518, 10.174], [4.218, 5.656, 10.711], [1.393, 5.66, 10.712], [-4.22, 5.666, 10.704], [-1.404, 5.653, 10.72], [-2.8, 8.706, 10.698], [0.002, 2.584, 10.703], [-0.007, 8.709, 10.703], [2.813, 8.711, 10.703], [-2.804, 6.793, 11.271], [-0.003, 0.67, 11.258], [-0.012, 6.801, 11.268], [2.807, 6.791, 11.258], [4.224, 5.156, 12.54], [1.364, 5.15, 12.53], [-4.233, 5.176, 12.51], [-1.378, 5.123, 12.554], [-2.812, 6.158, 13.141], [-0.004, 0.136, 13.137], [-0.004, 6.251, 13.18], [2.769, 6.222, 13.105], [-1.399, 9.363, 13.115], [1.432, 3.206, 13.056], [1.394, 9.396, 13.042], [-1.403, 3.173, 13.087], [-1.464, 7.398, 13.812], [-4.165, 7.368, 13.789], [1.429, 7.404, 13.751], [4.168, 7.336, 13.721], [-0.082, 10.51, 15.182], [2.767, 13.718, 15.163], [-1.857, 12.632, 15.364], [0.804, 15.725, 15.379], [-3.821, 14.606, 15.285], [-1.039, 17.634, 15.342], [2.291, 10.997, 15.423], [-0.568, 8.108, 15.578], [0.487, 12.942, 15.552], [-2.467, 10.112, 15.434], [-1.512, 15.208, 15.614], [-4.284, 12.054, 15.411], [1.361, 12.034, 17.463], [-1.496, 9.07, 17.445], [-0.516, 14.112, 17.445], [-3.35, 11.084, 17.426], [-2.422, 16.192, 17.478], [-5.235, 13.1, 17.419], [0.855, 9.515, 17.324], [3.662, 12.625, 17.331], [-0.979, 11.568, 17.369], [1.822, 14.608, 17.316], [-2.879, 13.63, 17.348], [-0.068, 16.702, 17.433], [-0.065, 10.557, 19.453], [2.749, 13.62, 19.453], [-1.941, 12.599, 19.453], [0.873, 15.662, 19.453], [-3.816, 14.641, 19.453], [-1.003, 17.704, 19.453], [2.28, 11.068, 19.453], [-0.534, 8.004, 19.453], [0.404, 13.11, 19.453], [-2.41, 10.046, 19.453], [-1.472, 15.152, 19.453], [-4.286, 12.089, 19.453], [1.342, 12.089, 21.473], [-1.472, 9.025, 21.473], [-0.534, 14.131, 21.473], [-3.348, 11.068, 21.473], [-2.41, 16.173, 21.473], [-5.223, 13.11, 21.473], [0.873, 9.536, 21.473], [3.687, 12.599, 21.473], [-1.003, 11.578, 21.473], [1.811, 14.641, 21.473], [-2.879, 13.62, 21.473], [-0.065, 16.683, 21.473]]}, "structure_relaxed_by_DFT": {"cell_angstrom": [[5.627, 6.126, 0.0], [-5.627, 6.126, 0.0], [0.0, 0.0, 26.973]], "elements": ["O", "O", "O", "O", "Co", "Co", "Co", "Co", "Pd", "Pd", "Pd", "Pd", "O", "O", "O", "O", "O", "O", "O", "O", "Co", "Co", "Co", "Co", "Pd", "Pd", "Pd", "Pd", "O", "O", "O", "O", "O", "O", "O", "O", "Co", "Co", "Co", "Co", "Pd", "Pd", "Pd", "Pd", "O", "O", "O", "O", "O", "O", "O", "O", "Co", "Co", "Co", "Co", "Pd", "Pd", "Pd", "Pd", "O", "O", "O", "O", "Al", "Al", "Al", "Al", "Al", "Al", "Ni", "Ni", "Ni", "Ni", "Ni", "Ni", "Al", "Al", "Al", "Al", "Al", "Al", "Ni", "Ni", "Ni", "Ni", "Ni", "Ni", "Al", "Al", "Al", "Al", "Al", "Al", "Ni", "Ni", "Ni", "Ni", "Ni", "Ni", "Al", "Al", "Al", "Al", "Al", "Al", "Ni", "Ni", "Ni", "Ni", "Ni", "Ni"], "positions_angstrom": [[2.814, 3.186, 5.5], [-0.0, 3.186, 5.5], [-0.0, 9.313, 5.5], [-2.814, 3.186, 5.5], [-1.407, 10.366, 6.032], [1.406, 4.24, 6.032], [1.406, 10.366, 6.032], [-1.407, 4.24, 6.032], [-2.814, 7.431, 6.061], [-0.001, 1.305, 6.061], [-0.001, 7.431, 6.061], [2.813, 7.431, 6.061], [2.813, 5.458, 6.496], [-0.0, 5.458, 6.496], [-0.0, 11.585, 6.496], [-2.814, 5.458, 6.496], [-1.407, 9.984, 7.834], [1.407, 3.857, 7.834], [1.407, 9.984, 7.834], [-1.407, 3.857, 7.834], [2.814, 5.002, 8.335], [-0.0, 5.002, 8.335], [-0.0, 11.128, 8.335], [-2.814, 5.002, 8.335], [-1.407, 8.062, 8.358], [1.406, 1.936, 8.358], [1.406, 8.062, 8.358], [-1.407, 1.936, 8.358], [-1.407, 6.143, 8.875], [-4.221, 6.143, 8.875], [1.407, 6.143, 8.875], [4.22, 6.143, 8.875], [2.809, 4.507, 10.168], [-0.001, 4.506, 10.166], [0.001, 10.637, 10.166], [-2.812, 4.505, 10.168], [4.22, 5.647, 10.7], [1.392, 5.653, 10.705], [-4.217, 5.657, 10.699], [-1.402, 5.645, 10.713], [-2.8, 8.691, 10.68], [0.003, 2.566, 10.684], [-0.012, 8.695, 10.678], [2.812, 8.693, 10.685], [-2.804, 6.784, 11.255], [0.001, 0.66, 11.241], [-0.014, 6.794, 11.245], [2.808, 6.782, 11.24], [4.222, 5.111, 12.506], [1.36, 5.117, 12.506], [-4.222, 5.138, 12.494], [-1.378, 5.09, 12.536], [-2.804, 6.125, 13.143], [0.0, 0.079, 13.135], [-0.0, 6.211, 13.183], [2.771, 6.173, 13.091], [-1.402, 9.322, 13.071], [1.426, 3.162, 13.016], [1.395, 9.349, 12.983], [-1.401, 3.134, 13.052], [-1.461, 7.389, 13.799], [-4.163, 7.354, 13.768], [1.44, 7.397, 13.707], [4.169, 7.297, 13.672], [-0.072, 10.521, 15.147], [2.767, 13.716, 15.148], [-1.846, 12.635, 15.321], [0.817, 15.775, 15.332], [-3.814, 14.621, 15.247], [-1.045, 17.66, 15.303], [2.294, 11.009, 15.407], [-0.555, 8.118, 15.527], [0.496, 12.932, 15.51], [-2.463, 10.131, 15.377], [-1.491, 15.228, 15.572], [-4.297, 12.084, 15.397], [1.366, 12.048, 17.426], [-1.496, 9.082, 17.396], [-0.513, 14.114, 17.396], [-3.351, 11.089, 17.377], [-2.425, 16.193, 17.439], [-5.228, 13.122, 17.385], [0.865, 9.541, 17.265], [3.675, 12.643, 17.3], [-0.986, 11.568, 17.323], [1.817, 14.619, 17.246], [-2.876, 13.638, 17.279], [-0.076, 16.706, 17.392], [-0.064, 10.566, 19.401], [2.749, 13.629, 19.401], [-1.94, 12.608, 19.401], [0.874, 15.672, 19.401], [-3.816, 14.65, 19.401], [-1.002, 17.714, 19.401], [2.28, 11.077, 19.401], [-0.533, 8.014, 19.401], [0.404, 13.119, 19.401], [-2.409, 10.056, 19.401], [-1.471, 15.161, 19.401], [-4.285, 12.098, 19.401], [1.342, 12.098, 21.422], [-1.471, 9.035, 21.422], [-0.533, 14.14, 21.422], [-3.347, 11.077, 21.422], [-2.409, 16.182, 21.422], [-5.223, 13.119, 21.422], [0.874, 9.545, 21.422], [3.687, 12.608, 21.422], [-1.002, 11.587, 21.422], [1.811, 14.65, 21.422], [-2.878, 13.629, 21.422], [-0.064, 16.692, 21.422]]}, "notes_on_the_results": {"warnings": ["The ceramic's top, from which the height is taken, is at its highest O, and 0.25 Å above the bare face's. Of the atoms in its outer 1 Å, 4 of 4 O have risen by 0.12 to 0.25 Å and 3 of 4 Co have risen by 0.12 to 0.17 Å. The rest have kept their heights within 0.1 Å.", "By PET-MAD's energies of known phases, these two would react, by 0.64 eV an atom. This is their contact before any new phase has grown."]}, "run_times": ["search of a film's placings with PET-MAD (112 atoms): 72 s on 16 vCPUs (Intel Xeon).", "r²SCAN+rVV10 relaxation of a slab, 5 runs (48 to 112 atoms): 63 to 241 s each on 16 vCPUs (AMD EPYC, Intel Xeon)."]}